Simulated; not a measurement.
{"formula": "Cs2SnBr6", "space_group": "Fm-3m", "property": "relaxed structure and ground state", "method": {"name": "r²SCAN", "program": "VASP 6.6.1", "in_general": "The crystal is relaxed with density functional theory in VASP, a plane-wave PAW code, using r²SCAN, a meta-GGA functional, with spin. DFT starts from a learned potential's guess (PET-MAD or PET-OMat) where that lies near the starting structure, and from the starting structure too where the guess goes far. A few collinear magnetic orders are tried wherever a moment survives, and the relaxation keeps the starting symmetry unless such an order lowers it. All this is at 0 K, for perfectly ordered crystals, without zero-point energy, spin–orbit coupling, a Hubbard U or long-range dispersion forces. VASP gives the energies, forces and stresses, and our own optimiser moves the atoms and the cell, with the stress corrected for the finite cutoff."}, "structure": {"cell": {"a": 10.981}, "sites": [["Cs", "8c", 0.25, 0.25, 0.25], ["Sn", "4a", 0, 0, 0], ["Br", "24e", 0.2395, 0, 0]], "relaxed_in": "r²SCAN", "starting_structure": "a calculated one from the Materials Project", "before_relaxation": {"space_group": "Fm-3m", "cell": {"a": 10.986}, "sites": [["Cs", "8c", 0.25, 0.25, 0.25], ["Sn", "4a", 0, 0, 0], ["Br", "24e", 0.2394, 0, 0]]}}, "values": {"volume_Å3_per_atom": 36.78, "density_g_per_cm3": 4.33, "formation_energy_eV_per_atom": -1.45, "cohesive_energy_eV_per_atom": 2.84, "band_gap_eV": 1.81, "least_direct_gap_eV": 1.81, "magnetic_order": "none"}, "notes_on_the_results": {"notes": ["Relaxed Cs₂SnBr₆: space group Fm-3m, 9 atoms in the primitive cell, 36.78 Å³ per atom, 4.33 g/cm³", "Neighbours: Cs has 12 Br at 3.88 Å [CsBr₁₂ cuboctahedron]. Sn has 6 Br at 2.63 Å [SnBr₆ octahedron]. Br has 1 Sn at 2.63 Å and 4 Cs at 3.88 Å.", "Formation energy: −1.450 eV per atom, from bcc Cs (space group Im-3m), grey Sn (space group Fd-3m) and solid Br₂ (space group Cmce).", "Magnetism: no moments survive from a start with parallel spins.", "Band gap (r²SCAN): 1.81 eV, direct, at Γ."]}, "run_times": {"this_calculation": ["VASP, r²SCAN single point (9 atoms, 16 k-points, spin-polarised, light settings): 1.8 min on 4 vCPUs (AMD EPYC).", "The learned potential PET-OMat, finite-difference Hessian to precondition DFT's relaxation, 2 runs (9 atoms): 11 to 14 s each on 4 vCPUs (AMD EPYC).", "VASP, r²SCAN relaxation, 2 runs (9 atoms, 3 steps): 3.6 min (16 k-points) and 5.5 min (4×4×4 k-mesh) on 4 vCPUs (AMD EPYC).", "VASP, r²SCAN single point with band energies (9 atoms, 3×3×3 k-mesh, bands at 22 k-points): 3.4 min on 4 vCPUs (AMD EPYC).", "Together these used 59 vCPU-minutes."]}}